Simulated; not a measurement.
{"material": "amorphous SiO₂/largely crystalline HfO₂ with an oxide layer of 75% Sn and 25% La", "family": "dipole layers between amorphous silica and largely crystalline hafnia", "design": {"dopant": "Sn", "codopant": "La", "share": 25}, "added_cations_1e14_per_cm2": {"La": 1.81, "Sn": 5.44}, "method": "Learned potentials made this structure. NEP89 quenched the two films, and PET-MAD relaxed them, and then, with every mass set to 25 u, melted the middle of the stack at 5000 K, held it at 3200 K for 4.5 ps, cooled it to 1400 K in 9 ps and then to 100 K, and relaxed it. r²SCAN at 500 eV (PAW, Γ point, dipole correction) then relaxed it for up to 12 steps, towards 0.12 eV/Å. Atoms tagged 0 stayed where the potentials put them, and those tagged 2 moved as one body. The undoped stacks' and crystalline oxides' values were calculated beforehand in the DFT code, with the same PAW files. A threshold shift is the vacuum step of a blank, which is the same stack with a layer of HfO₂, less this stack's.", "check_against_measurements": "This method missed its check: for six elements, differences between mean shifts were 0.32 V off, where 0.25 was allowed and predicting no change gives 0.44. That supports a large change's direction, and not its size. The other quantities are unchecked. No measured shift was compared for Sn.", "limits": "There is no silicon channel, gate metal or fixed charge, and the layer was put at the interface by hand. The potentials have no explicit long-range electrostatics. PET-MAD's energies favour large dipoles more than r²SCAN's do, so it probably exaggerates differences between layers. The slab's free faces can set its gap. The melt's height is fixed by an assumed volume for each oxide, which the added thickness mostly repeats.", "note": "This is one small glass. Its step scatters from glass to glass by 0.6 to 1.2 V, depending on the layer, so only the mean of many is a prediction. A state's shares are as the DFT code divides it among the atoms, and another division would give other shares.", "zero_of_the_shifts": "The blank only adds HfO₂ to HfO₂, which should shift nothing, yet its vacuum step lies 0.26 ± 0.05 V from that of the stack with no layer, for an unknown cause. So the zero of these shifts is unsure by about that much, and those from the blank were mostly more negative than the measured ones. This layer's mean shift is negative from the blank and positive from the stack with no layer, so the calculation doesn't show which way it moves a threshold.", "threshold_shift_of_all_cells_V": {"mean": -0.218, "standard_error": 0.074, "cells": 124, "mean_from_the_stack_with_no_layer": 0.048}, "r2SCAN": {"vacuum_step_hafnia_less_silica_eV": -0.321, "slab_gap_eV": 0.981, "highest_filled_state_shares": {"O": 0.94, "Si": 0.0, "Hf": 0.05, "Sn": 0.0, "La": 0.01}, "lowest_empty_state_shares": {"O": 0.53, "Si": 0.02, "Hf": 0.01, "Sn": 0.44, "La": 0.0}, "threshold_shift_V": -1.47, "largest_force_left_eV_per_angstrom": 0.297, "dopants": {"La": {"effective_coordination_number": 5.06, "oxygen_bond_angstrom": 2.401, "share_of_its_oxygens_on_Si": 0.4, "share_of_its_oxygens_on_Hf": 0.5}, "Sn": {"effective_coordination_number": 4.83, "oxygen_bond_angstrom": 2.008, "share_of_its_oxygens_on_Si": 0.44, "share_of_its_oxygens_on_Hf": 0.44}}, "Si_O_Si_bridges": 41, "oxygens_on_one_Si": 14, "O_O_bonds": 0}, "structure_from_the_learned_potentials": {"cell_angstrom": [10.5, 10.5, 29.0], "elements": "O O Si O Si O Si O O O O Si O Si O O Si O O O O O O Si O O O O Si O O O Si Si Si O O Si O O Si O Si O O Si Si O O Si O Si Si O Si Si O O O O O O O O O O O Si O O Si Si Hf O O Hf O Hf Hf O O O O O O Hf O Hf O O O O O Hf Hf O Hf Hf O O Hf Hf O O Hf Hf Hf O O Hf O Hf O O O O O O Hf Hf O O O Hf O Hf O O O O O O O O O O O O Hf O O O Hf Hf O O O O Sn Sn Sn O O O Sn O O Sn O La O O Sn La O O O", "tags": "11100011000100101010111111001111011110100100110001010000101110011011010122222211221222221121222212211121121121211122221212121121112111112112112111111111111111111111111", "positions_angstrom": [[7.775, 2.817, 10.136], [2.872, 5.741, 9.695], [9.573, 6.767, 9.711], [10.055, 2.446, 8.817], [4.059, 4.326, 5.867], [10.076, 6.903, 7.659], [2.965, 5.898, 11.331], [6.596, 0.853, 11.466], [9.13, 8.247, 5.78], [6.52, 6.773, 7.622], [8.006, 0.011, 5.712], [5.489, 7.818, 11.401], [5.602, 4.932, 5.801], [1.937, 6.441, 5.559], [0.657, 7.44, 9.572], [5.473, 0.71, 6.45], [6.634, 5.304, 12.118], [7.048, 4.171, 7.854], [8.183, 4.995, 12.552], [9.766, 10.467, 7.565], [8.885, 0.498, 10.079], [5.696, 8.149, 9.82], [3.848, 0.718, 10.271], [3.847, 1.87, 9.161], [5.327, 2.602, 9.038], [9.629, 6.806, 11.314], [3.003, 5.303, 5.021], [2.064, 6.485, 7.185], [10.172, 8.635, 14.498], [5.755, 4.92, 13.447], [2.881, 3.106, 9.504], [5.603, 3.046, 15.395], [3.913, 1.186, 6.294], [9.407, 6.107, 12.721], [6.573, 3.605, 9.381], [3.258, 4.385, 11.829], [9.204, 9.547, 15.474], [9.46, 9.825, 6.075], [6.211, 4.672, 10.631], [7.665, 1.368, 7.907], [1.809, 9.397, 5.817], [8.27, 7.676, 9.318], [6.841, 5.403, 6.799], [6.835, 9.361, 7.826], [9.38, 7.371, 13.708], [10.348, 3.905, 9.45], [6.793, 7.977, 8.681], [0.389, 10.054, 5.292], [3.007, 0.001, 5.584], [5.023, 4.423, 14.839], [3.948, 2.685, 5.575], [2.614, 4.484, 8.704], [1.074, 7.456, 8.02], [0.328, 6.162, 5.254], [9.141, 1.09, 8.582], [9.542, 6.713, 6.132], [0.218, 3.694, 10.988], [3.537, 4.511, 7.348], [5.294, 9.11, 12.294], [9.942, 9.887, 13.234], [1.022, 4.445, 8.446], [3.166, 1.264, 7.739], [1.465, 8.93, 7.38], [9.306, 5.174, 9.362], [4.274, 6.804, 11.526], [2.218, 7.992, 5.055], [1.752, 2.545, 13.092], [7.98, 1.474, 11.054], [8.254, 5.712, 6.019], [4.436, 2.26, 12.846], [6.946, 0.243, 6.956], [3.184, 3.256, 12.967], [9.796, 8.836, 23.541], [2.792, 2.339, 21.972], [8.041, 4.743, 23.968], [8.045, 0.929, 22.453], [9.79, 2.341, 21.97], [4.543, 0.929, 22.456], [6.054, 1.294, 16.023], [8.063, 1.361, 20.334], [2.792, 7.587, 21.956], [1.044, 9.981, 23.973], [2.682, 9.194, 18.473], [8.047, 9.985, 23.974], [9.794, 5.06, 22.153], [6.295, 8.838, 23.545], [6.293, 10.314, 22.164], [1.046, 6.174, 22.436], [10.483, 5.084, 13.414], [6.336, 6.554, 18.208], [4.541, 9.984, 23.979], [3.661, 7.882, 15.085], [9.799, 7.587, 21.953], [2.794, 3.592, 23.554], [6.293, 3.596, 23.549], [8.042, 2.299, 23.925], [2.589, 2.492, 19.858], [9.792, 3.593, 23.552], [9.795, 10.314, 22.158], [1.883, 6.588, 12.27], [4.384, 10.344, 18.621], [9.479, 3.05, 16.632], [4.545, 2.297, 23.929], [4.458, 10.441, 16.197], [6.284, 7.95, 19.785], [1.044, 0.928, 22.452], [9.971, 2.234, 19.846], [1.053, 6.854, 20.296], [1.044, 7.538, 23.912], [9.668, 7.759, 19.779], [1.044, 4.737, 23.97], [4.595, 5.338, 18.265], [3.678, 3.775, 18.925], [4.526, 8.988, 20.18], [6.294, 5.06, 22.148], [8.047, 7.545, 23.907], [6.289, 2.34, 21.969], [2.796, 5.057, 22.156], [2.87, 7.604, 19.741], [8.045, 6.178, 22.434], [8.828, 3.455, 18.758], [4.545, 4.741, 23.97], [10.451, 1.705, 17.872], [2.794, 8.836, 23.544], [1.044, 0.945, 20.303], [1.154, 0.018, 17.954], [1.04, 2.294, 23.926], [4.543, 6.364, 20.229], [9.309, 6.525, 18.18], [7.991, 8.838, 20.023], [6.296, 7.59, 21.955], [3.125, 6.581, 18.053], [0.245, 7.528, 15.75], [2.803, 1.232, 18.306], [10.485, 9.182, 18.777], [7.986, 6.264, 20.354], [4.548, 7.544, 23.907], [8.053, 1.591, 16.216], [6.353, 2.226, 19.783], [2.794, 10.312, 22.16], [0.936, 3.547, 19.969], [4.579, 1.26, 20.31], [4.544, 6.176, 22.435], [8.681, 0.632, 14.392], [1.312, 8.608, 13.967], [6.228, 4.102, 19.199], [8.851, 1.823, 12.405], [3.448, 4.152, 14.363], [4.738, 0.481, 12.048], [2.935, 9.712, 14.979], [9.324, 6.202, 16.179], [0.152, 4.673, 16.139], [3.043, 10.381, 13.09], [9.85, 2.38, 14.668], [10.39, 3.152, 12.871], [1.454, 10.386, 16.038], [7.667, 6.998, 15.572], [7.832, 5.186, 18.644], [8.069, 4.568, 16.671], [5.857, 7.935, 16.035], [4.882, 5.448, 16.09], [6.718, 6.921, 11.966], [1.238, 9.462, 12.034], [1.986, 6.28, 14.665], [6.714, 0.292, 14.412], [5.892, 9.097, 18.07], [5.87, 1.332, 18.078]]}, "structure_after_r2SCAN": {"cell_angstrom": [10.5, 10.5, 29.0], "elements": "O O Si O Si O Si O O O O Si O Si O O Si O O O O O O Si O O O O Si O O O Si Si Si O O Si O O Si O Si O O Si Si O O Si O Si Si O Si Si O O O O O O O O O O O Si O O Si Si Hf O O Hf O Hf Hf O O O O O O Hf O Hf O O O O O Hf Hf O Hf Hf O O Hf Hf O O Hf Hf Hf O O Hf O Hf O O O O O O Hf Hf O O O Hf O Hf O O O O O O O O O O O O Hf O O O Hf Hf O O O O Sn Sn Sn O O O Sn O O Sn O La O O Sn La O O O", "tags": "11100011000100101010111111001111011110100100110001010000101110011011010122222211221222221121222212211121121121211122221212121121112111112112112111111111111111111111111", "positions_angstrom": [[7.78, 2.804, 10.133], [2.991, 5.752, 9.634], [9.552, 6.76, 9.693], [10.055, 2.446, 8.817], [4.059, 4.326, 5.867], [10.076, 6.903, 7.659], [2.984, 5.98, 11.241], [6.547, 0.818, 11.342], [9.13, 8.247, 5.78], [6.52, 6.773, 7.622], [8.006, 0.011, 5.712], [5.544, 7.772, 11.418], [5.602, 4.932, 5.801], [1.937, 6.441, 5.559], [0.613, 7.534, 9.566], [5.473, 0.71, 6.45], [6.653, 5.227, 12.108], [7.048, 4.171, 7.854], [8.198, 4.882, 12.54], [9.766, 10.467, 7.565], [8.883, 0.466, 10.058], [5.685, 8.097, 9.831], [3.817, 0.617, 10.188], [3.852, 1.844, 9.148], [5.338, 2.557, 9.033], [9.644, 6.712, 11.306], [3.003, 5.303, 5.021], [2.064, 6.485, 7.185], [10.249, 8.334, 14.555], [5.715, 4.806, 13.385], [2.927, 3.103, 9.547], [5.587, 2.882, 15.263], [3.913, 1.186, 6.294], [9.455, 5.958, 12.695], [6.572, 3.58, 9.361], [2.969, 4.522, 11.91], [9.253, 9.43, 15.207], [9.46, 9.825, 6.075], [6.2, 4.643, 10.612], [7.665, 1.368, 7.907], [1.809, 9.397, 5.817], [8.256, 7.683, 9.346], [6.841, 5.403, 6.799], [6.835, 9.361, 7.826], [9.409, 7.203, 13.702], [10.341, 3.906, 9.44], [6.793, 7.977, 8.681], [0.389, 10.054, 5.292], [3.007, 0.001, 5.584], [4.983, 4.267, 14.758], [3.948, 2.685, 5.575], [2.65, 4.462, 8.709], [1.074, 7.456, 8.02], [0.328, 6.162, 5.254], [9.141, 1.09, 8.582], [9.542, 6.713, 6.132], [0.167, 3.69, 10.981], [3.537, 4.511, 7.348], [5.368, 9.086, 12.295], [10.237, 9.573, 12.969], [1.057, 4.45, 8.491], [3.166, 1.264, 7.739], [1.465, 8.93, 7.38], [9.301, 5.172, 9.313], [4.297, 6.791, 11.618], [2.218, 7.992, 5.055], [1.724, 2.382, 12.971], [7.955, 1.43, 11.007], [8.254, 5.712, 6.019], [4.327, 2.217, 12.626], [6.946, 0.243, 6.956], [3.08, 3.219, 12.884], [9.718, 8.592, 23.412], [2.714, 2.095, 21.843], [7.963, 4.499, 23.838], [7.967, 0.685, 22.323], [9.712, 2.097, 21.84], [4.465, 0.685, 22.326], [6.048, 1.141, 15.912], [7.984, 1.158, 20.182], [2.715, 7.343, 21.827], [0.966, 9.737, 23.844], [2.678, 8.898, 18.232], [7.969, 9.741, 23.844], [9.716, 4.816, 22.024], [6.217, 8.594, 23.416], [6.215, 10.07, 22.034], [0.968, 5.931, 22.306], [10.573, 4.982, 13.375], [6.281, 6.325, 18.096], [4.463, 9.74, 23.849], [3.714, 7.687, 15.136], [9.721, 7.343, 21.824], [2.717, 3.348, 23.425], [6.216, 3.352, 23.42], [7.964, 2.055, 23.796], [2.543, 2.233, 19.744], [9.714, 3.349, 23.422], [9.718, 10.07, 22.028], [1.806, 6.916, 11.836], [4.341, 10.102, 18.52], [9.488, 2.834, 16.577], [4.467, 2.053, 23.8], [4.469, 10.307, 15.977], [6.261, 7.728, 19.69], [0.966, 0.684, 22.322], [9.917, 1.998, 19.743], [0.985, 6.6, 20.151], [0.966, 7.295, 23.782], [9.609, 7.513, 19.673], [0.966, 4.493, 23.84], [4.562, 5.076, 18.248], [3.684, 3.454, 18.748], [4.446, 8.73, 20.042], [6.216, 4.816, 22.018], [7.969, 7.301, 23.778], [6.211, 2.096, 21.84], [2.718, 4.813, 22.026], [2.769, 7.37, 19.608], [7.967, 5.934, 22.304], [8.859, 3.278, 18.64], [4.468, 4.498, 23.84], [10.372, 1.422, 17.757], [2.716, 8.592, 23.414], [0.995, 0.7, 20.144], [1.117, -0.225, 17.868], [0.962, 2.05, 23.797], [4.412, 6.108, 20.061], [9.183, 6.331, 18.039], [7.94, 8.632, 19.895], [6.218, 7.346, 21.826], [2.956, 6.228, 17.88], [0.1, 7.34, 15.896], [2.762, 0.96, 18.182], [10.497, 8.916, 18.705], [7.9, 6.05, 20.224], [4.47, 7.3, 23.778], [8.062, 1.392, 16.067], [6.266, 1.987, 19.683], [2.716, 10.068, 22.031], [0.91, 3.294, 19.814], [4.514, 0.994, 20.177], [4.466, 5.932, 22.305], [8.668, 0.549, 14.264], [1.39, 8.155, 14.146], [6.2, 3.867, 19.083], [8.825, 1.714, 12.377], [3.396, 3.996, 14.333], [4.714, 0.409, 11.937], [2.943, 9.482, 14.954], [9.206, 5.929, 16.057], [0.16, 4.494, 16.178], [2.95, 9.999, 12.92], [9.89, 2.243, 14.598], [10.392, 3.059, 12.826], [1.408, 10.161, 15.906], [7.579, 6.636, 15.313], [7.785, 4.95, 18.537], [8.018, 4.292, 16.555], [5.909, 7.737, 15.969], [4.776, 5.255, 16.036], [6.752, 6.848, 11.97], [1.402, 8.789, 12.244], [2.138, 5.98, 15.605], [6.724, 0.224, 14.24], [5.882, 8.895, 17.962], [5.841, 1.103, 17.946]]}, "run_times": ["melt and quench of 2 cells with the learned potential PET-MAD, 64 runs (167 atoms): 2,199 to 6,487 s each on 4 vCPUs (AMD EPYC, Intel Xeon).", "r²SCAN relaxation, 127 runs (167 atoms): 126 to 1,233 s each on 16 vCPUs (AMD EPYC, Intel Xeon).", "HSE06 single point, 4 runs (167 atoms): 661 to 1,401 s each on 16 vCPUs (AMD EPYC, Intel Xeon)."]}